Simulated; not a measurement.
{"step": "C• + H₂ → C–H + H", "site": "a dangling bond on C, backed by three Si", "place": "0.7 Å into the 4H-SiC from interface 2, the C face, (000-1), of 4H-SiC under SiO₂", "stack": "SiO₂ on the polar faces of 4H-SiC (model 3)", "series": ["the step X• + H₂ → X–H + H (X is the site's own atom), at the dangling bonds in a stack of SiO₂ on the polar faces of 4H-SiC (model 3)"], "model": "The clean cell has 280 atoms and is 11.1 × 11.1 Å in the plane. It repeats 15 Å of 4H-SiC and 12 Å of amorphous SiO₂, with no vacuum. In the plane the 4H-SiC has r²SCAN's lattice constant (a = 3.078 Å). The film is one small, fully bonded network of about 2.2 g/cm³, which stands in for the glass. Interface 1 has 11 Si–O bonds to the film, with one C adatom on a hollow between three Si (the H3 site). Interface 2 has six C–Si and three C–O bonds to the film. The cell is one of 48 networks that were annealed by switching bonds under a model of springs, with eight H atoms on chosen sorts of site. The learned potential PET-MAD relaxed the lowest, and r²SCAN chose among eight for a low energy, a clean gap, a small field in the channel and a usual density. The cell was aged until 47 anneals and pushes with PET-MAD proposed nothing that r²SCAN put 0.01 eV lower. r²SCAN then relaxed its atoms and its period. A real interface has many local structures, and this is only one.", "method": "Plane-wave PAW DFT in our DFT code, with waves that fade out about a cutoff of 510 eV and end at 561, the one k-point (¼, ¼, ¼) and 0.01 eV of Gaussian smearing. A model of springs sketched routes for this step, with its possible partners and the sides from which they meet. PET-MAD and another learned potential followed those, and proposed 3 routes. The meta-GGA r²SCAN took a single point at each one's top, and relaxed the ends of the lowest 2, with all atoms free in a fixed lattice. It ran a climbing-image nudged elastic band of five inner images on 1 of them. The screened hybrid HSE06 then relaxed that route's ends and band again. The values in the double range-separated hybrid HISS and the long-range corrected hybrid LC-ωPBE are single points on HSE06's structures. The values in r²SCAN+rVV10 and the GGA RPBE are single points on r²SCAN's structures. The periodic images of each stage's fitted dipole are removed by this study's own model of layered dielectrics. Every functional's start, top and end were solved with a search for lower electronic states. This is one step at one site of one model, and another mechanism can be lower. The energies have no vibrations, tunnelling or temperature.", "known_errors": "Against 10 measured activation energies of H₂'s reaction with dangling bonds and of the H's loss, with zero-point terms, HSE06 was 0.35 eV off on average (16% of their size). That missed our marks, but beat predicting no change between like cases. The others' mean misses were: HISS 0.36 eV (17%), r²SCAN 0.39 eV (18%). At the Si and Ge of a channel, its barriers counted from H₂ in the gas were on average 0.33 eV too low (21%), and its energies to free an H atom 0.48 eV too high (18%). Some of the measured barriers count from H₂ dissolved in the oxide, which could move that first error by 0.1 eV (6%) either way. Those are all in Si, SiGe, SiC or SiO₂, and no other material's, passivant's or step's energy was checked. In 162 cases drawn at random, a wider search from another seed found a top over 0.1 eV lower in r²SCAN for 11, by up to 1.05 eV (65% of its barrier). In 124 cases, VASP's r²SCAN barrier on the same structures differed by 0.01 eV on average (0.9%). A site alone was relaxed once from the clean stack's structure, with no search for lower forms. ", "conventions": "The reaction energy is the end's less the start's. Each is this route's own local minimum, with the reactants or the products side by side, and their lowest form can lie well under it. Atoms keep their numbers in the clean stack, but for added ones and the site's own H, which follow those, and z runs across the layers. Each near atom is given in one periodic image, so a bond may cross the cell's edge. An IAO charge is an atom's charge in our DFT code's intrinsic atomic orbitals.", "bonds_in_HSE06": {"broken": ["H281–H282"], "formed": ["C3–H281"]}, "barrier_eV": {"HSE06": 0.28, "HISS": 0.38, "LC-ωPBE": 0.36, "r²SCAN": 0.3, "r²SCAN+rVV10": 0.3, "RPBE": 0.29}, "reverse_barrier_eV": {"HSE06": 0.23, "HISS": 0.34, "LC-ωPBE": 0.39, "r²SCAN": 0.15, "r²SCAN+rVV10": 0.16, "RPBE": 0.07}, "reaction_energy_eV": {"HSE06": 0.05, "HISS": 0.04, "LC-ωPBE": -0.03, "r²SCAN": 0.15, "r²SCAN+rVV10": 0.13, "RPBE": 0.22}, "eV over the neutral dangling bond alone and H₂ in the gas": {"start": {"HSE06": 0.15, "HISS": 0.12, "LC-ωPBE": 0.16, "r²SCAN": 0.08, "r²SCAN+rVV10": -0.03, "RPBE": 0.36}, "top": {"HSE06": 0.44, "HISS": 0.5, "LC-ωPBE": 0.52, "r²SCAN": 0.39, "r²SCAN+rVV10": 0.27, "RPBE": 0.66}, "end": {"HSE06": 0.2, "HISS": 0.16, "LC-ωPBE": 0.13, "r²SCAN": 0.23, "r²SCAN+rVV10": 0.11, "RPBE": 0.58}}, "eV over the neutral passivated site alone and a free H atom": {"start": {"HSE06": 0.1, "HISS": 0.09, "LC-ωPBE": 0.19, "r²SCAN": -0.16, "r²SCAN+rVV10": -0.22, "RPBE": 0.08}, "top": {"HSE06": 0.38, "HISS": 0.47, "LC-ωPBE": 0.55, "r²SCAN": 0.15, "r²SCAN+rVV10": 0.07, "RPBE": 0.37}, "end": {"HSE06": 0.15, "HISS": 0.13, "LC-ωPBE": 0.16, "r²SCAN": -0.01, "r²SCAN+rVV10": -0.09, "RPBE": 0.29}}, "reaction_energy_between_the_separated_parts_eV": {"HSE06": 0.05, "HISS": 0.03, "LC-ωPBE": -0.03, "r²SCAN": 0.24, "r²SCAN+rVV10": 0.2, "RPBE": 0.29}, "agreement_of_the_functionals": {"spread_of_the_barrier": "0.10 eV, or 36% of HSE06's barrier", "all_give_the_reaction_energy_one_sign": false}, "paths": {"HSE06": {"distance_along_it_angstrom": [0.0, 0.44, 0.88, 1.33, 1.76, 2.2, 2.66], "uncorrected_energy_eV": [0.0, 0.02, 0.1, 0.28, 0.1, 0.06, 0.05], "lengths_angstrom": {"C3–H281": [2.29, 2.12, 1.84, 1.34, 1.11, 1.1, 1.1], "H281–H282": [0.75, 0.75, 0.76, 0.94, 1.52, 1.76, 1.96]}}, "r²SCAN": {"distance_along_it_angstrom": [0.0, 0.43, 0.85, 1.3, 1.64, 2.0, 2.41], "uncorrected_energy_eV": [0.0, 0.02, 0.1, 0.3, 0.18, 0.16, 0.15], "lengths_angstrom": {"C3–H281": [2.28, 2.1, 1.84, 1.33, 1.12, 1.11, 1.1], "H281–H282": [0.75, 0.75, 0.76, 0.96, 1.41, 1.65, 1.85]}}}, "hydrogen's_vibrations_in_r²SCAN": {"moving_atoms_with_all_others_held": ["H281", "H282"], "harmonic_modes_per_cm": {"start": [177, 286, 313, 376, 441, 4319], "top": ["1103i", 291, 378, 986, 1015, 1392], "end": [158, 307, 447, 869, 928, 2806], "H₂ in the gas": [4437]}, "zero_point_energy_to_add_eV": {"barrier": {"H": -0.115, "D": -0.081}, "top_over_H₂_in_the_gas": {"H": -0.02, "D": -0.02}, "reverse_barrier": {"H": -0.09, "D": -0.064}, "reaction_energy": {"H": -0.025, "D": -0.017}}}, "rates": {"about": "Estimates as (kT/h) exp(−barrier/kT), with any zero-point term above, and with no entropy or tunnelling. They are for atoms that already lie as at that end, so the supply of a reactant isn't in them. A barrier under 0.15 eV has none, nor has a path with no top between its ends, or an end that is held or that lies over a dip. The isotope ratio is from the harmonic partition functions of the modes above. An error of 0.1 eV is a factor of 18 at 125 °C, and of 6 at 400 °C.", "forward at 125 °C": {"log10_per_second": {"HSE06": 10.8, "HISS": 9.6, "LC-ωPBE": 9.8, "r²SCAN": 10.6, "r²SCAN+rVV10": 10.6, "RPBE": 10.7}, "spread_in_decades": 1.2, "rate_over_that_with_D_for_every_moving_H": 4.4}, "forward at 400 °C": {"log10_per_second": {"HSE06": 11.9, "HISS": 11.2, "LC-ωPBE": 11.3, "r²SCAN": 11.8, "r²SCAN+rVV10": 11.8, "RPBE": 11.8}, "spread_in_decades": 0.7, "rate_over_that_with_D_for_every_moving_H": 2.8}, "reverse at 125 °C": {"log10_per_second": {"HISS": 9.8, "LC-ωPBE": 9.1}, "spread_in_decades": 0.7, "rate_over_that_with_D_for_every_moving_H": 2.8}, "reverse at 400 °C": {"log10_per_second": {"HISS": 11.3, "LC-ωPBE": 10.9}, "spread_in_decades": 0.4, "rate_over_that_with_D_for_every_moving_H": 2.0}}, "electrons_in_HSE06": {"gap of 4H-SiC, eV": 3.13, "start": {"iao_charges": {"H281": -0.01, "H282": 0.01, "C3": -0.84}, "hirshfeld_spins": {"C3": 0.58}, "localised orbitals over the valence edge of 4H-SiC": [{"eV": 2.31, "spin": "down", "filling": 0.0, "largest_shares": {"C3": 0.51}}]}, "top": {"iao_charges": {"H281": 0.08, "H282": 0.01, "C3": -0.91}, "hirshfeld_spins": {"H282": 0.36, "C3": 0.33, "H281": 0.08}, "localised orbitals over the valence edge of 4H-SiC": [{"eV": 0.02, "spin": "up", "filling": 1.0, "largest_shares": {"H282": 0.26, "C3": 0.25, "H281": 0.08, "C32": 0.04}}, {"eV": 2.81, "spin": "down", "filling": 0.0, "largest_shares": {"H282": 0.35, "C3": 0.28, "H281": 0.1}}]}, "end": {"iao_charges": {"H281": 0.19, "H282": 0.0, "C3": -1.0}, "hirshfeld_spins": {"H282": 0.75}, "localised orbitals over the valence edge of 4H-SiC": [{"eV": 4.29, "spin": "down", "filling": 0.0, "largest_shares": {"H282": 0.32}}]}}, "ends_in_HSE06": {"start": [{"atom": "H281", "bonds_angstrom": {"H282": 0.746}}, {"atom": "H282", "bonds_angstrom": {"H281": 0.746}}, {"atom": "C3", "bonds_angstrom": {"Si20": 1.832, "Si17": 1.841, "Si18": 1.842}, "bond_angles_degrees": [114.4, 114.8, 117.1]}], "end": [{"atom": "H281", "bonds_angstrom": {"C3": 1.1}}, {"atom": "H282", "bonds_angstrom": {}}, {"atom": "C3", "bonds_angstrom": {"H281": 1.1, "Si20": 1.859, "Si17": 1.868, "Si18": 1.869}, "bond_angles_degrees": [107.0, 107.3, 108.8, 110.2, 110.7, 112.7]}]}, "near_atoms_in_HSE06_angstrom": {"start": {"H282": [-0.44, 0.48, -0.42], "H281": [-0.15, 0.1, 0.15], "C3": [0.44, -0.11, 2.35], "O220": [2.26, -1.29, -0.76], "H188": [-2.5, 0.66, 1.12], "O244": [0.25, -1.31, -2.54], "O236": [1.59, 2.15, -1.11], "O256": [-1.95, 0.06, -2.23], "H187": [-1.66, -2.29, 1.05], "H185": [-0.4, 2.85, 1.12], "Si18": [-0.84, 1.14, 2.8], "Si17": [0.0, -1.85, 2.77], "C14": [-2.53, 0.64, 2.21], "Si20": [2.16, 0.42, 2.69], "O266": [-2.89, 1.79, -0.68], "C13": [-1.7, -2.32, 2.15], "C4": [-0.39, 2.85, 2.22], "C7": [3.39, -0.84, 2.02], "C33": [-0.83, 1.14, 4.69], "C32": [0.02, -1.84, 4.66], "C35": [2.17, 0.4, 4.61]}, "top, those over 0.1 Å from the start": {"H282": [0.0, 0.0, 0.0], "H281": [0.23, -0.07, 0.91], "C3": [0.42, -0.1, 2.23]}, "end, those over 0.1 Å from the start": {"H282": [-0.43, 0.86, -0.4], "H281": [0.37, -0.12, 1.09], "C3": [0.43, -0.11, 2.19]}}, "run_times": ["r²SCAN relaxation in our DFT code (280 atoms): 40 s on 16 vCPUs (AMD EPYC).", "r²SCAN single point with a search for lower states in our DFT code, 5 runs (279 to 281 atoms): 90 to 635 s each on 16 vCPUs (AMD EPYC, Intel Xeon).", "sketches of the reaction's routes from a model of springs: 5 s on 2 vCPUs (AMD EPYC).", "searches for saddles and their ends with a learned potential, and not DFT (281 atoms): 25 s on one shared H100.", "r²SCAN single point in our DFT code, 3 runs (281 atoms): 66 to 119 s each on 16 vCPUs (AMD EPYC, Intel Xeon).", "r²SCAN relaxation of a reaction's end in our DFT code, 5 runs (279 to 281 atoms): 199 to 326 s each on 16 vCPUs (Intel Xeon).", "search of the reaction's routes with the learned potential PET-MAD (281 atoms): 1,254 s on 16 vCPUs (AMD EPYC).", "r²SCAN elastic band in our DFT code (281 atoms): 1,735 s on 16 vCPUs (AMD EPYC).", "HSE06 relaxation in our DFT code (280 atoms): 263 s on 16 vCPUs (AMD EPYC).", "HSE06 single point with a search for lower states in our DFT code (280 atoms): 31 s on one H200.", "HSE06 relaxation of a reaction's end in our DFT code, 2 runs (281 atoms): 428 to 1,764 s each on 16 vCPUs (AMD EPYC, Intel Xeon).", "HSE06 elastic band in our DFT code (281 atoms): 3,138 s on 32 vCPUs (AMD EPYC).", "HSE06 single point with a search for lower states in our DFT code, 4 runs (279 to 281 atoms): 30 to 35 s each on one H100.", "HSE06 relaxation of a reaction's end in our DFT code (279 atoms): 20 s on one H100.", "HISS single point with a search for lower states in our DFT code, 4 runs (279 to 281 atoms): 44 to 63 s each on one H100.", "HISS single point with a search for lower states in our DFT code (280 atoms): 70 s on one H200.", "RPBE single point with a search for lower states in our DFT code, 5 runs (279 to 281 atoms): 58 to 326 s each on 16 vCPUs (AMD EPYC, Intel Xeon).", "r²SCAN+rVV10 single point with a search for lower states in our DFT code, 5 runs (279 to 281 atoms): 164 to 403 s each on 16 vCPUs (AMD EPYC, Intel Xeon).", "LC-ωPBE single point with a search for lower states in our DFT code, 4 runs (279 to 281 atoms): 65 to 76 s each on one H100.", "LC-ωPBE single point with a search for lower states in our DFT code (280 atoms): 58 s on one H200.", "r²SCAN displacements of hydrogen in our DFT code, 3 runs (281 atoms): 465 to 799 s each on 16 vCPUs (AMD EPYC, Intel Xeon)."]}